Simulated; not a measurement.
{"formula": "NbRuPtZn", "space_group": "I-4m2", "property": "plasma frequency and Fermi velocity", "method": {"name": "r²SCAN", "program": "The DFT code and BoltzTraP2 26.3.1", "known_error": "In our tests on 28 metals, its plasma frequencies missed the measured ones by 13% in the median and were mostly too high, most of all in the magnets Fe and FeSn, at 1.7 and 2.6 times the measured."}, "notes": ["BoltzTraP2 interpolated the bands from 301 irreducible k-points. The sums over the Fermi surface are at 300 K, without spin–orbit coupling. The plasma frequency is Drude's, unscreened. All electrons are taken to have one mean free path λ, which isn't calculated. Correlations that make electrons heavier are left out."], "values": {"plasma_frequency_eV": 5.06, "rms_fermi_velocity_1e5_m_per_s": 6.54, "resistivity_times_mean_free_path_1e-16_ohm_m2": 12.9, "lowest_plasma_frequency_eV": 3.07, "highest_plasma_frequency_eV": 7.61, "resistivity_times_mean_free_path_along_best_axis_1e-16_ohm_m2": 5.75, "resistivity_times_mean_free_path_along_worst_axis_1e-16_ohm_m2": 34.0}, "structure": {"cell": {"a": 4.075, "c": 7.193}, "sites": [["Nb", "2a", 0, 0, 0], ["Ru", "2c", 0, 0.5, 0.25], ["Pt", "2d", 0, 0.5, 0.75], ["Zn", "2b", 0, 0, 0.5]], "relaxed_in": "r²SCAN", "starting_structure": "a calculated one from the Alexandria database"}, "ground_state": {"method": "r²SCAN", "program": "dft", "energy_above_hull_meV_per_atom": 12, "magnetic_order": "none"}, "notes_on_the_results": {"notes": ["The plasma frequency is 3.07 eV in the ab plane and 7.61 along c, with a root mean square of 5.06. On their own k-mesh, these sums have 0.34 states per eV and atom at the Fermi level.", "The resistivity times λ is 34.0 × 10⁻¹⁶ Ω m² in the ab plane and 5.75 along c, with a harmonic mean of 12.9."]}, "run_times": {"this_property": ["r²SCAN single point with band energies, 3 runs (4 atoms, 800 k-points): from 15 s (bands at 163 k-points) to 20 s (bands at 320 k-points) on 4 vCPUs (AMD EPYC), summing to 54 s.", "BoltzTraP2, band interpolation and Boltzmann transport, 2 runs (4 atoms, 3 bands): 6 s (163 irreducible k-points) and 7 s (301 irreducible k-points) on 4 vCPUs (Intel Xeon).", "Together these used 4.5 vCPU-minutes."]}}